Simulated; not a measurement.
{"formula": "MoN2", "space_group": "P6_3/mmc", "property": "point defect", "of": {"defect": "O on N's site"}, "method": {"name": "HSE06 supercell at one k-point, with the atoms held where r²SCAN left them after a search in PBEsol, and corrected for its size", "program": "VASP 6.6.1, with our DFT code for the band gap and the permittivities, our DFT code for the step to the valence-band top, and pydefect 0.10.1 for the correction", "known_error": "Twenty donors' levels were 0.13 eV from measured ones on average, but the eight deeper than 0.1 eV were 0.3 off and the worst 1.2. Any check of this hybrid's levels against measurement, here or in the notes, used r²SCAN's step from the supercell's highest filled level to the valence-band top. None was repeated with the hybrid's own step, which is used here. That step is calculated in our DFT code, and is taken to be the same in VASP."}, "notes": ["Charges from +3 to −1 were calculated, in a supercell of 72 atoms whose images lie 9.7 Å apart. There, at one mean-value k-point, away from Γ, VASP relaxed 15 defect structures with PBEsol, and then, with r²SCAN, the best at each charge that the defect held. A relaxation stops, often at its first step in the second functional, once it is predicted to gain under 4 meV more in the first or 8 meV in the second, and that gain is counted. One that runs out of steps may have up to 50 meV left. The size correction (after Kumagai and Oba) uses a static permittivity of 13.0 to 17.4 by axis.", "Only the nearest neighbours are listed, so longer bonds may be left out.", "The remaining notes are on the crystal's structure and ground state.", "The gap in r²SCAN is typically 20 to 30% too narrow, by our tests."], "caution": "Some of these results are doubtful; see the notes after them.", "values": {"host_band_gap_eV": 1.58, "stable_charges": [1, 0, -1], "transition_levels": [{"charges": "+1/0", "above_valence_band_eV": 0.82, "below_conduction_band_eV": 0.76}, {"charges": "0/-1", "above_valence_band_eV": 0.92, "below_conduction_band_eV": 0.66}]}, "structure": {"cell": {"a": 2.912, "c": 7.715}, "sites": [["Mo", "2c", "1/3", "2/3", 0.25], ["N", "4e", 0, 0, 0.0893]], "relaxed_in": "r²SCAN", "starting_structure": "a calculated one from the Open Quantum Materials Database"}, "ground_state": {"method": "r²SCAN", "program": "our DFT code", "energy_above_hull_meV_per_atom": 32, "magnetic_order": "none"}, "notes_on_the_results": {"notes": ["VASP then ran HSE06 on three of the defect's structures and on the perfect cell, with the atoms held. Those are the states that were stable in r²SCAN or might become so, and the hybrid hasn't tested any other charge. The valence-band top is the perfect cell's highest level, moved by HSE06's own step from its k-point to the true top, and the gap of 1.6 eV is HSE06's by our DFT code. The step from the perfect cell's highest filled level to the valence-band top is 0.63 eV, by two HSE06 runs in our DFT code on r²SCAN's structures: the perfect supercell at its one k-point, and the crystal's own cell on a k-mesh. Having only one k-point shifts that level, usually downwards through the exact exchange, and counting the step from it cancels that error.", "As the Fermi level rises through the gap, the defect's charge goes from +1 to 0, then −1. (+1/0) lies 0.82 eV above the valence-band top and 0.76 eV below the conduction-band bottom. (0/−1) lies 0.92 eV above the valence-band top and 0.66 eV below the conduction-band bottom.", "Counting from the valence-band top, the study from r²SCAN's energies, in the same gap, has (+1/0) at 0.79 eV; (0/−1) at 1.01 eV.", "At a charge of +1, it has 1 N at 1.44 Å, where N had 1 N at 1.38 Å. At a charge of 0, with one unpaired electron and 55% of the atoms' spin on one N and one O, it has 2 N at 1.90 to 2.30 Å and 3 Mo at 1.99 Å, where N had 2 N at 1.38 to 2.48 Å and 3 Mo at 2.09 Å. At a charge of −1, it has 3 Mo at 1.96 Å and 2 N at 2.00 to 2.26 Å, where N had 1 N at 1.38 Å and 3 Mo at 2.09 Å, and lies 0.3 Å off the site.", "At a charge of −1, HSE06 leaves a force of 0.8 eV/Å, net of any in the perfect cell, on an atom, so that state might gain up to some tenths of an eV by relaxing.", "The charge 0 is stable by only 0.05 eV, which is within this method's error, so it may not be stable at all."]}, "run_times": {"this_property": ["Our DFT code, r²SCAN single point (6 atoms, 192 k-points): 5 s on 4 vCPUs (AMD EPYC).", "Our DFT code, HSE06 single point (6 atoms, 324 k-points): 10 s on 16 vCPUs (AMD EPYC).", "Our DFT code, r²SCAN single point with band energies (6 atoms, 400 k-points, bands at 4 k-points): 5 s on 4 vCPUs (AMD EPYC).", "Our DFT code, r²SCAN DFPT Γ-point phonons, permittivity and Born charges with their ground state (6 atoms, 484 k-points, further k-points of its own for the field's response): 13 s on 16 vCPUs (AMD EPYC).", "pydefect, finite-size charge corrections, 16 runs: 2 to 3 s each on 4 vCPUs (Intel Xeon), summing to 33 s.", "Our DFT code, HSE06 single point of the perfect supercell for the step to the valence-band top (72 atoms, 1 k-point): 77 s on 16 vCPUs (Intel Xeon).", "Our DFT code, HSE06 single point with band edges for the step to the valence-band top (6 atoms, 400 k-points): 8 s on 16 vCPUs (Intel Xeon).", "Its runs, timed or not, include those on the perfect crystal, and the semilocal search for the defect's structures."]}}